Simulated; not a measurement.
{"formula": "Cs2TcF6", "space_group": "P-3m1", "property": "effective masses", "method": {"name": "r²SCAN without spin–orbit coupling or phonons, as the bare bands' conductivity masses, averaged over each edge's carriers at 300 K", "program": "The DFT code and BoltzTraP2 26.3.1", "known_error": "We have no test on magnets or on bands as narrow as its electrons' and holes', whose masses depend strongly on the functional, and whose real carriers often hop as small polarons."}, "notes": ["A carrier's mass is the harmonic mean over directions.", "The distance to the next band is the least at one k-point, among the states within 0.1 eV of the edge.", "The masses are averaged over magnetic domains.", "The moments are held in their order, which a real crystal may have lost at 300 K. Another order, even of nearly the same energy, can halve or double a heavy mass.", "Values are capped at 50 mₑ. A heavier mass is only rough, and the interpolation's noise can make it far too light.", "The remaining notes are on the crystal's structure and ground state.", "r²SCAN can choose the wrong magnetic order, or give one to a crystal that really has none."], "caution": "The crystal's structure or ground state is in some doubt; see the notes after the results.", "structure": {"cell": {"a": 6.264, "c": 4.984}, "sites": [["Cs", "2d", "1/3", "2/3", 0.2972], ["Tc", "1a", 0, 0, 0], ["F", "6i", 0.1496, 0.8504, 0.7842]], "relaxed_in": "r²SCAN", "starting_structure": "a measured one from the Crystallography Open Database"}, "values": {"electron_mass_mₑ": "over 50", "electron_masses_by_direction_mₑ": {"in the ab plane": "over 50", "along c": "over 50"}, "electron_density_of_states_mass_mₑ": 30, "effective_density_of_conduction_states_at_300_K_per_cm3": 4.2e+21, "distance_to_the_next_conduction_band_of_its_spin_eV": 0.0, "hole_mass_mₑ": "over 50", "hole_masses_by_direction_mₑ": {"in the ab plane": "over 50", "along c": "over 50"}, "hole_density_of_states_mass_mₑ": 33, "effective_density_of_valence_states_at_300_K_per_cm3": 4.8e+21, "distance_to_the_next_valence_band_of_its_spin_eV": 0.0}, "ground_state": {"method": "r²SCAN", "program": "dft", "energy_above_hull_meV_per_atom": 0, "magnetic_order": "antiferromagnetic"}, "notes_on_the_results": {"notes": ["Electrons: 57 mₑ in the ab plane and 930 along c, with a harmonic mean of 83. Their density-of-states mass, with all bands and valleys, is 30.3 mₑ. At the edge's own wavevector, the next band of its spin lies 0.04 eV higher. Among the states within 0.1 eV of the edge, that vertical distance falls to zero.", "Holes: 54 mₑ in the ab plane and 460 along c, with a harmonic mean of 76. Their density-of-states mass, with all bands and valleys, is 33.1 mₑ. At the edge's own wavevector, the next band of its spin lies 0.05 eV lower. Among the states within 0.1 eV of the edge, that vertical distance falls to zero.", "The magnetic cell is twice as large as the crystal's primitive cell. That folds the bands, so the next band can be the same one, brought from another wavevector.", "The interpolation failed our checks on a uniform k-mesh of 180 points, so these masses are from one of 480, with any finer points near the band edges.", "The remaining notes are on the crystal's structure and ground state.", "An estimate puts this formula's other structure higher. It rests on a stored DFT result in the DFT code's r²SCAN.", "Without a U, the gap in r²SCAN of a compound with moments on an open d shell can be several times too narrow."]}, "run_times": {"this_property": ["r²SCAN single point with band energies, 8 runs (18 atoms, 144 k-points, spin-polarised): from 19 s (bands at 55 k-points) to 58 s (bands at 320 k-points) on 16 vCPUs (AMD EPYC), summing to 5.4 min.", "BoltzTraP2, band interpolation and Boltzmann transport, 2 runs (18 atoms, 12 bands): 4 s (90 irreducible k-points) and 5 s (354 irreducible k-points) on 4 vCPUs (Intel Xeon).", "Together these used 86 vCPU-minutes."]}}